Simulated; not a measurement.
{"material": "amorphous As₄₄Ge₂₅Se₃₁", "family": "selector and phase-change alloys", "design": {"base": "As", "second": "Se", "second_percent": 31, "third": "Ge", "third_percent": 25, "fourth": null, "fourth_percent": 0}, "nominal_atomic_percent": {"As": 44.0, "Ge": 25.0, "Se": 31.0}, "method": "One cell of this glass, which learned potentials quenched from the melt and DFT then relaxed. One cell's values scatter about the glass's. The melts were cooled under a load, which was chosen to bring six trial glasses near their measured densities. So fast a quench leaves more disorder than a real glass has, and the composition may really crystallise or unmix. VASP then calculated the cells in r²SCAN+rVV10 at one k-point, without spin. A cell counts as relaxed if no force is over 0.15 eV/Å. A learned potential proposes how the ions follow a strain or a field, and directions in which it slides are pinned. That can leave one cell's modulus a fifth too high. The moduli are Voigt's averages, an upper bound. Neighbours are counted within 0.4 Å of the sum of their covalent radii but not across four-membered rings, and their means are over the atoms. The mean bond length averages each kind of bond's median. The formation energy is from the elements' crystals and molecules, whose runs had their own cutoff and k-meshes, with no correction. The electrons' responses are plain r²SCAN's. The spectrum is of independent electrons on a finer mesh, with the empty bands raised by HSE06's shift. Tauc's line is fitted where α is 100,000 to 400,000 per cm. The index is at 1550 nm, from that spectrum alone. The index leaves out the defects' absorption, below the Tauc gap or under 0.25 eV in r²SCAN. A nearly gapless cell's index can be a fifth from the others'.", "check_against_measurements": {"summary": "Against measurements on chalcogenide films and glasses, this method's mean error, and its root-mean-square error in a change, were: density 3% low and 4% (32 cases, and 1 with no value); Young's modulus 14% low and 20% (32 cases); index 7% high and 11% (18 cases); dielectric constant κ 4% high and 24% (8 cases, and 2 with no value); Tauc gap 22% low and 29% (27 cases). Over amorphous materials of all sorts, they were 1% high and 2% for 50 bond lengths, and 1% high and 13% for 53 coordination numbers. Between like materials the Tauc gap did no better than predicting no change. There were too few cases to judge dielectric constant κ. No formation energy or thermal conductivity was compared.", "properties": {"density": {"bar": "met", "least_change_taken_as_resolved": "10%"}, "Young's modulus": {"bar": "missed, with an error in a change of 20%, against a bar of 13% and 44% for predicting no change", "least_change_taken_as_resolved": "22%"}, "refractive index": {"bar": "missed, with an error in a change of 11%, against a bar of 3.5% and 22% for predicting no change", "least_change_taken_as_resolved": "13%"}, "mean bond length": {"bar": "missed, with an error in a change of 2.7% among films, against a bar of 2% and 22% for predicting no change", "least_change_taken_as_resolved": "4%"}, "mean coordination number": {"bar": "missed, with an error in a change of 13% (15% among films), against a bar of 10% and 69% for predicting no change", "least_change_taken_as_resolved": "17%"}}, "failed": {"Tauc gap, between like materials": "an error in a change of 29%, against a bar of 9% and 24% for predicting no change"}}, "atoms_in_the_cell": {"As": 44, "Ge": 25, "Se": 31}, "density_g_per_cm3": 4.562, "youngs_modulus_gpa": 27.578, "mean_coordination": 2.94, "mean_bond_length_angstrom": 2.45, "formation_energy_ev_per_atom": -0.018, "bulk_modulus_gpa": 21.936, "shear_modulus_gpa": 10.685, "failures": [], "structure_from_the_learned_potential": {"cubic_cell_side_angstrom": 13.972, "positions_angstrom": {"As": [[4.34, 6.869, 3.767], [7.949, 9.429, 8.583], [1.272, 1.466, 6.611], [4.503, 9.537, 12.755], [10.766, 4.45, 13.694], [12.69, 1.489, 12.269], [9.325, 11.387, 8.106], [13.065, 1.24, 5.444], [11.141, 6.637, 12.596], [4.114, 1.342, 13.831], [7.62, 4.116, 1.686], [7.769, 7.211, 13.402], [3.91, 9.79, 8.579], [10.738, 8.922, 2.569], [6.025, 7.799, 11.772], [3.636, 10.673, 4.546], [13.514, 10.679, 4.826], [5.827, 10.194, 5.752], [6.66, 3.071, 4.788], [13.231, 4.873, 0.202], [10.431, 2.921, 8.356], [0.941, 5.636, 11.135], [12.76, 12.427, 3.228], [9.724, 5.45, 1.683], [9.681, 8.63, 12.73], [1.351, 3.591, 5.348], [4.413, 3.49, 3.807], [3.53, 4.582, 5.831], [8.447, 8.376, 3.351], [1.172, 3.409, 9.978], [3.658, 2.945, 10.069], [1.821, 13.807, 11.203], [12.924, 0.437, 9.943], [13.966, 4.693, 7.108], [9.676, 6.613, 8.878], [3.298, 0.581, 9.363], [7.724, 10.583, 4.178], [3.264, 7.797, 0.05], [13.535, 4.559, 2.658], [4.424, 6.061, 12.661], [3.171, 13.113, 13.171], [13.063, 6.856, 3.384], [3.208, 6.45, 10.563], [10.648, 0.546, 8.931]], "Ge": [[11.179, 3.982, 3.001], [6.51, 1.607, 12.98], [9.719, 8.76, 10.185], [2.534, 8.41, 4.418], [0.917, 11.717, 10.218], [13.508, 6.724, 5.799], [8.594, 1.863, 1.996], [12.075, 3.215, 6.531], [5.684, 7.762, 5.62], [3.196, 1.392, 3.377], [11.359, 9.577, 4.869], [8.455, 12.278, 2.189], [11.48, 10.269, 8.75], [5.601, 13.856, 9.917], [7.211, 8.723, 1.266], [6.055, 10.853, 9.242], [6.26, 5.596, 8.128], [3.173, 8.931, 10.792], [4.679, 3.607, 7.821], [1.242, 13.614, 0.729], [12.981, 11.506, 7.088], [4.839, 8.367, 1.861], [11.793, 13.694, 6.867], [9.585, 11.086, 5.716], [11.554, 5.921, 10.247]], "Se": [[10.196, 13.297, 5.117], [13.06, 7.3, 13.815], [4.197, 10.653, 2.251], [10.972, 1.778, 2.125], [0.815, 11.715, 2.091], [0.973, 9.648, 11.323], [8.313, 0.431, 0.091], [7.513, 0.983, 3.941], [1.24, 11.824, 7.855], [2.641, 0.015, 5.248], [11.466, 7.83, 6.499], [1.25, 1.701, 1.971], [7.829, 5.407, 9.923], [12.467, 12.059, 10.527], [7.468, 6.256, 6.141], [4.769, 0.281, 1.903], [10.394, 4.271, 5.202], [6.326, 2.075, 6.996], [0.952, 8.12, 2.593], [10.896, 11.272, 1.864], [7.112, 3.906, 13.321], [7.052, 1.636, 10.638], [1.38, 8.067, 6.474], [13.564, 6.941, 9.57], [7.572, 10.907, 0.383], [13.135, 13.492, 13.565], [0.952, 2.54, 12.256], [6.161, 12.805, 7.852], [11.725, 3.579, 10.286], [4.581, 7.502, 7.825], [5.952, 12.002, 11.359]]}}, "structure_relaxed_by_dft": {"cubic_cell_side_angstrom": 14.014, "positions_angstrom": {"As": [[4.384, 7.048, 3.868], [7.988, 9.368, 8.858], [1.254, 1.457, 6.531], [4.798, 9.687, 12.633], [10.562, 4.308, 13.725], [12.865, 1.514, 12.17], [9.765, 10.935, 8.157], [13.046, 1.231, 5.404], [11.046, 6.493, 12.617], [4.056, 1.391, 13.66], [7.528, 4.087, 1.882], [7.679, 7.137, 13.771], [4.164, 10.649, 8.731], [10.886, 8.925, 2.494], [6.042, 7.611, 12.021], [3.138, 10.659, 4.832], [13.625, 10.732, 4.71], [5.108, 10.351, 6.374], [6.43, 2.884, 4.838], [13.054, 4.588, 0.226], [10.452, 2.832, 8.422], [1.006, 5.659, 11.132], [12.87, 12.448, 3.102], [9.652, 5.397, 1.698], [9.564, 8.418, 12.905], [1.278, 3.633, 5.357], [4.292, 3.543, 3.682], [3.451, 4.664, 5.736], [8.608, 8.45, 3.421], [1.25, 3.45, 9.88], [3.758, 3.026, 9.957], [2.044, 13.877, 11.022], [13.102, 0.484, 9.825], [13.933, 4.643, 7.181], [9.614, 6.715, 8.956], [3.566, 0.623, 9.234], [7.76, 10.553, 4.316], [3.28, 8.446, 0.139], [13.428, 4.374, 2.689], [4.139, 6.332, 13.064], [3.297, 13.132, 13.031], [12.997, 6.714, 3.384], [3.314, 6.517, 10.748], [10.769, 0.447, 8.962]], "Ge": [[11.055, 3.9, 3.065], [6.477, 1.741, 13.004], [9.859, 8.799, 10.418], [2.386, 8.32, 4.418], [1.163, 11.825, 9.996], [13.464, 6.645, 5.823], [8.45, 1.778, 1.992], [12.055, 3.15, 6.566], [5.499, 7.903, 5.96], [3.098, 1.459, 3.19], [11.466, 9.664, 4.75], [8.515, 12.193, 2.527], [11.975, 9.66, 8.45], [5.915, 0.128, 9.934], [7.216, 8.828, 1.452], [6.454, 11.159, 9.49], [6.373, 5.423, 7.927], [3.44, 9.071, 10.623], [4.683, 3.585, 7.659], [1.288, 13.627, 0.524], [13.072, 11.513, 7.025], [4.843, 8.696, 2.084], [11.868, 13.666, 6.859], [9.667, 11.027, 5.732], [11.557, 5.956, 10.194]], "Se": [[10.151, 13.31, 5.236], [13.027, 7.011, 13.857], [4.342, 10.953, 2.785], [10.832, 1.69, 2.211], [0.858, 11.737, 1.932], [1.236, 9.809, 11.209], [8.204, 0.472, 0.019], [7.363, 0.837, 3.909], [1.359, 11.872, 7.611], [2.491, 0.019, 5.0], [11.449, 7.895, 6.43], [1.199, 1.703, 1.739], [7.861, 5.297, 9.83], [12.816, 12.171, 10.35], [7.466, 6.455, 6.034], [4.783, 0.467, 1.748], [10.331, 4.239, 5.286], [5.68, 1.624, 6.744], [0.876, 7.923, 2.55], [10.915, 11.298, 1.846], [6.842, 4.033, 13.598], [7.075, 2.061, 10.706], [1.326, 7.928, 6.503], [13.593, 7.097, 9.713], [7.519, 11.019, 0.623], [13.186, 13.546, 13.483], [1.062, 2.616, 12.171], [7.074, 13.064, 8.156], [11.835, 3.599, 10.25], [4.634, 7.08, 8.031], [6.179, 12.425, 11.552]]}}, "run_times": ["melt and quench on a learned NEP in LAMMPS, and an anneal on PET-MAD-S 1.6, 6 runs (100 atoms): 844 to 955 s each on 4 vCPUs (AMD EPYC, Intel Xeon).", "r²SCAN+rVV10 relaxation in VASP, 6 runs (100 atoms): 279 to 1,085 s each on 16 vCPUs (AMD EPYC, Intel Xeon).", "r²SCAN response to a field in VASP, 3 runs (100 atoms): 2,195 to 3,409 s each on 16 vCPUs (AMD EPYC).", "r²SCAN+rVV10 force constants in VASP, 3 runs (100 atoms): 525 to 722 s each on 16 vCPUs (AMD EPYC).", "r²SCAN+rVV10 elastic constants in VASP, 6 runs (100 atoms): 613 to 1,067 s each on 16 vCPUs (AMD EPYC).", "HSE06 levels in VASP, 4 runs (100 atoms): 157 to 270 s each on 16 vCPUs (AMD EPYC, Intel Xeon).", "r²SCAN optical spectrum in VASP, 4 runs (100 atoms): 385 to 721 s each on 16 vCPUs (AMD EPYC, Intel Xeon).", "r²SCAN response to a field in VASP, with no result: 91 s on 16 vCPUs (AMD EPYC)."]}